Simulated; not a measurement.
{"formula": "Ca8InSn2", "space_group": "C2/m", "property": "relaxed structure and formation energy", "method": {"name": "r²SCAN", "program": "dft", "known_error": "On alloys and other crystals with few anions or none in our tests, it missed measured formation enthalpies by 0.05 eV per atom and volumes by 1.5% on average. Its competing phases and elements may have used any of our builds. Put on one zero, their energies agreed within 0.13 meV per atom in nine of ten, but about one magnetic run in fifty ended in another state."}, "notes": ["A learned potential took the relaxation's first steps, and DFT finished it. No distortion of lower symmetry was looked for, except any that an order of spins or orbitals brings, so the crystal may be unstable against one.", "The values with spin–orbit coupling rest on a further run, with no atom moved and the spins started along c. All the others leave it out.", "The hull is built from a list of measured and predicted phases of these elements, in the same method. Most of those were relaxed by a learned potential and then loosely by DFT, which in a few left the potential's cell as it was.", "The states at the Fermi level are averaged over about 0.1 eV.", "A label such as Ca1 counts that element's sites, in the structure's order.", "The formation energy is relative to fcc Ca, tetragonal In and grey Sn.", "Our list of phases has no other structure of this formula, so none was compared.", "r²SCAN puts grey tin, the reference for Sn, about 0.1 eV per atom too far below white tin, the metal (against the real difference in Mehl et al., arXiv:2010.07168). So a metal's formation energy can be about 0.1 eV too high for each Sn atom, as our fit to measured intermetallics also finds, with a wide scatter. That changes its energy above the hull only where elemental Sn is a competing phase."], "caution": "Some of these results are doubtful; see the notes after them.", "structure": {"cell": {"a": 19.229, "b": 5.352, "c": 7.479, "beta": 107.03}, "sites": [["Ca", "4i", 0.0955, 0, 0.4474], ["Ca", "4i", 0.1614, 0, 0.9511], ["Ca", "4i", 0.2978, 0, 0.7047], ["Ca", "4i", 0.4717, 0, 0.2163], ["In", "2a", 0, 0, 0], ["Sn", "4i", 0.3105, 0, 0.2906]], "relaxed_in": "r²SCAN", "before_relaxation": {"source": "a calculated one from the Alexandria database", "space_group": "C2/m", "cell": {"a": 18.757, "b": 5.41, "c": 7.692, "beta": 110.87}, "sites": [["Ca", "4i", 0.0993, 0, 0.4464], ["Ca", "4i", 0.1634, 0, 0.9416], ["Ca", "4i", 0.3064, 0, 0.7207], ["Ca", "4i", 0.4759, 0, 0.2216], ["In", "2a", 0, 0, 0], ["Sn", "4i", 0.3155, 0, 0.3092]]}}, "values": {"formation_energy_eV_per_atom": -0.496, "energy_above_hull_meV_per_atom": 63, "cohesive_energy_eV_per_atom": 2.82, "band_gap_eV": 0.0, "states_at_fermi_level_per_eV_per_atom": 0.45, "unenhanced_sommerfeld_coefficient_mJ_per_K2_per_mol_of_atoms": 1.07, "density_g_per_cm3": 3.04, "volume_Å3_per_atom": 33.45, "magnetic_order": "ferromagnetic", "kind_of_order_is_decided_in_this_method": true, "net_moment_μB_per_formula_unit": 1.64, "formation_energy_with_spin_orbit_eV_per_atom": -0.497, "band_gap_with_spin_orbit_eV": 0.0, "states_at_fermi_level_with_spin_orbit_per_eV_per_atom": 0.46, "dimensions_of_bonding": 3, "is_polar": false, "nearest_neighbours_Å": {"Ca–Sn": 3.18, "Ca–In": 3.23}, "neighbours": {"Ca1": "1 In at 3.31 Å, 2 Sn at 3.49 Å and 9 Ca at 3.61 to 4.13 Å", "Ca2": "3 Sn (1 at 3.23 and 2 at 3.36 Å), 1 In at 3.23 Å and 6 Ca at 3.61 to 3.66 Å", "Ca3": "3 Sn (1 at 3.18 and 2 at 3.40 Å) and 6 Ca at 3.62 to 3.80 Å", "Ca4": "2 In at 3.25 Å, 1 Sn at 3.30 Å and 8 Ca at 3.66 to 4.13 Å", "In": "8 Ca (2 at 3.23, 4 at 3.25 and 2 at 3.31 Å) [cube]", "Sn": "9 Ca at 3.18 to 3.49 Å"}, "lowest_mixture_of_other_formulas": [{"formula": "Ca2Sn", "space_group": "Pnma", "share_of_atoms": 0.545, "formation_energy_eV_per_atom": -0.766, "structure_is_from": "the Materials Project"}, {"formula": "Ca8In3", "space_group": "P-1", "share_of_atoms": 0.333, "formation_energy_eV_per_atom": -0.423, "structure_is_from": "the Materials Project"}, {"formula": "Ca", "share_of_atoms": 0.121}], "energy_above_that_mixture_meV_per_atom": 63}, "notes_on_the_results": {"notes": ["DFT often gives a metal weak moments that the real one lacks, so this one's may not be real."]}, "run_times": {"relaxation_and_ground_state": ["The learned potential PET-MAD, first guess at the structure, which DFT may not use (11 atoms): 15 s on 4 vCPUs (AMD EPYC).", "r²SCAN single point, 2 runs (11 atoms): 13 s (96 k-points, light settings) and 34 s (24 k-points, spin-polarised) on 4 vCPUs (AMD EPYC).", "r²SCAN single point, 10 runs (11 atoms): from 10 s (96 k-points, spin-polarised, light settings) to 43 s (243 k-points, spin-polarised) on 16 vCPUs (AMD EPYC), summing to 3.6 min.", "r²SCAN relaxation, 2 runs (11 atoms): 22 s (135 k-points, 7 steps) and 85 s (243 k-points, spin-polarised, 6 steps) on 16 vCPUs (AMD EPYC).", "r²SCAN single point with band energies (11 atoms, 243 k-points, bands at 183 k-points, spin-polarised): 54 s on 16 vCPUs (AMD EPYC).", "r²SCAN single point with density of states (11 atoms, 64 k-points, 512-point k-mesh for the density of states, spin-polarised): 21 s on 16 vCPUs (AMD EPYC).", "r²SCAN+SOC single point with density of states (11 atoms, 64 k-points, 512-point k-mesh for the density of states): 2.8 min on 16 vCPUs (AMD EPYC).", "Together these used 2.6 vCPU-hours."]}}